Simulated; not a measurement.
{"material": "P6₃/mmc Zr(0001) on P6₃mc MoN(11-20)", "family": "joints between two conductors", "design": {"substrate": "MoN", "film": "Zr", "fit": 1}, "method": "One abrupt interface between two stoichiometric slabs in vacuum, at 0 K, with the film strained to the substrate. Indices are on the axes of each space group's standard setting. Each crystal was relaxed beforehand in r²SCAN+rVV10 in VASP. The learned potential PET-MAD ranked its faces and endings, and with D3 chose the arrangement, and but for magnetic metals and some other magnets set the film's thinning and inner displacements and each slab's far face, which DFT holds as they are. r²SCAN+rVV10 in our DFT code (PAW, 480 eV, dipole correction) relaxed up to 6 Å on each side of the interface, and the same atoms of each slab alone, for up to three pairs of endings. The values are those of the pair with the highest work of separation less the cost of its two cuts, which is the potential's less what the bare slabs gain in DFT.", "check_against_measurements": {"summary": "The works were compared with published values for 30 pairs. The 6 pairs of solid elements, whose values rest on estimated surface energies, were 0.27 J/m² off (root mean square), but the 24 of a metal on a carbide, nitride or boride, mostly measured as liquid drops and then raised by 28% (the median by which the solid metals' calculated surface energies exceed their liquids' measured surface tensions), were 1.3 J/m² too high on average, and their differences hardly beat predicting none (1.15 against 1.26 J/m²). The work functions of 41 faces, nearly all of elements, were 0.31 eV off, and 0.11 eV too low on average. Works between other compounds, and the distance, are unchecked. About a fifth of the library was added after this comparison: most of its magnets, ordered alloys and semimetals, every crystal of over 24 atoms, and those with Pr, Nd or a noble gas.", "properties": {"work of separation": {"bar": "missed, with an error in a change of 1.18 J/m², against a bar of 0.45 and 1.44 for predicting no change", "least_change_taken_as_resolved": "1.45 J/m²"}, "contact potential": {"bar": "missed, with an error in a change of 0.41 eV, against a bar of 0.30 and 0.82 for predicting no change", "least_change_taken_as_resolved": "0.45 eV"}}}, "warnings": ["Nothing tests how far the two crystals would react in time, or whether this interface could be grown. Other faces, endings or oxygen contents can give very different values."], "substrate": {"formula": "MoN", "space_group": "P6_3mc", "lattice_lengths_A": [5.733, 5.733, 5.637], "face": "(11-20)", "cells_in_the_ending": 1, "outer_planes_before_relaxing": "Mo₄N₄, Mo₄N₄ at 1.4 Å, Mo₄N₄ at 2.9 Å", "on_the_relaxed_bare_face": "each element's outermost atom lies at a depth of 0.0 Å for N and 0.2 Å for Mo", "bare_work_function_eV": 4.14}, "film": {"formula": "Zr", "space_group": "P6_3/mmc", "lattice_lengths_A": [3.236, 3.236, 5.14], "face": "(0001)", "cells_in_the_ending": 1, "outer_planes_before_relaxing": "Zr, Zr at 2.6 Å", "note": "The lattice lengths are the unstrained crystal's, and the bare levels the strained film's.", "bare_work_function_eV": 4.37}, "fit": "6 cells of Zr(0001) on 1 of MoN(11-20), with [1-100] along [0001], in 56.0 Å² and 110 atoms; the film is strained by +2.3% and +0.6% in the plane and −0.9% along its normal", "values": {"work_of_separation_J_per_m2": 4.6, "shortest_distance_across_A": 2.09, "contact_potential_eV": 0.22}, "standard_errors": {"work_of_separation_J_per_m2": 0.02, "contact_potential_eV": 0.01}, "definitions": {"work_of_separation_J_per_m2": "The energy to part the interface into two relaxed slabs, with the film still strained.", "shortest_distance_across_A": "The shortest distance between an atom of the substrate and one of the film.", "contact_potential_eV": "The film's work function less the substrate's, on the bare faces that join.", "standard_errors": "Rough allowances for tied endings, a field in a slab, charge in r²SCAN's bands or a semimetal's gap on the k-mesh. They aren't statistical, and leave out the method's own error."}, "search": ["the learned potential PET-MAD, with D3's dispersion, relaxed 48 placings of 3 pairs of endings, and has a work of separation of 4.65 J/m² for this one", "MoN ends, before relaxing and in one cell of its face, in Mo₄N₄, Mo₄N₄ at 1.4 Å, Mo₄N₄ at 2.9 Å", "Zr ends, before relaxing and in one cell of its face, in Zr, Zr at 2.6 Å"], "other_endings": ["in the same DFT with MoN ending in Mo₄N₄, Mo₄N₄ at 1.5 Å, Mo₄N₄ at 3.0 Å, which ranks 0.01 J/m² behind: contact potential +0.25 eV and work of separation 4.57 J/m², with a bare work function of 4.11 eV for MoN and Zr–N nearest across (its joined cell's furthest atom, of Zr, moved 0.59 Å)", "in the same DFT with MoN ending in Mo₂N₂, Mo₄N₄ at 1.5 Å, Mo₄N₄ at 3.0 Å (the cut goes through a plane of Mo₄N₄, and leaves it partly filled, with Mo₂N₂), which ranks 0.34 J/m² behind: contact potential +0.05 eV and work of separation 4.33 J/m², with a bare work function of 4.31 eV for MoN and Zr–N nearest across (its joined cell's furthest atom, of Zr, moved 0.79 Å; less sure, for a slab that may have changed form)", "another pair of endings ties with the first, in this ranking or in the potential's alone, so its values could have come first"], "bonding": "shortest distance across 2.09 Å (Zr–N, the film's atom first); contacts within 1.17 times their covalent radii and 0.7 Å of both atoms' shortest: Zr–N 14.3 per nm² at 2.09–2.54 Å, Zr–Mo 7.1 per nm² at 2.72–3.03 Å", "structure": {"cell_A": [[5.637, 0.0, 0.0], [0.0, 9.93, 0.0], [0.0, 0.0, 38.4]], "symbols": "Mo Mo N N N N Mo Mo Mo Mo Mo Mo N N N N Mo Mo N N N N Mo Mo Mo Mo Mo Mo N N N N Mo Mo N N N N Mo Mo Mo Mo Mo Mo N N N N Mo Mo N N N N Mo Mo Mo Mo Mo Mo N N N N Mo Mo N N N N Mo Mo Mo Mo Mo Mo N N N N Zr Zr Zr Zr Zr Zr Zr Zr Zr Zr Zr Zr Zr Zr Zr Zr Zr Zr Zr Zr Zr Zr Zr Zr Zr Zr Zr Zr Zr Zr", "substrate_atoms": 80, "positions_from_the_learned_potential_A": [[2.85, 7.53, 6.94], [0.03, 2.39, 6.94], [4.27, 3.99, 6.75], [1.45, 5.94, 6.75], [4.27, 8.97, 6.75], [1.45, 0.96, 6.74], [2.85, 2.54, 6.97], [0.03, 7.38, 6.97], [2.81, 9.88, 8.04], [5.63, 0.04, 8.04], [0.01, 5.01, 8.06], [2.82, 4.91, 8.05], [1.34, 3.33, 8.16], [4.16, 6.59, 8.16], [1.37, 8.3, 8.18], [4.19, 1.62, 8.18], [2.81, 2.59, 9.58], [5.63, 7.34, 9.58], [4.3, 9.1, 9.56], [1.48, 0.82, 9.56], [4.28, 4.14, 9.54], [1.46, 5.78, 9.54], [2.81, 7.51, 9.66], [5.64, 2.42, 9.66], [2.83, 4.91, 10.95], [0.01, 5.02, 10.95], [0.01, 0.14, 10.99], [2.82, 9.79, 10.99], [1.28, 8.27, 11.01], [4.1, 1.66, 11.01], [1.42, 3.31, 11.02], [4.24, 6.62, 11.02], [2.83, 7.51, 12.32], [0.01, 2.42, 12.32], [4.27, 4.14, 12.44], [1.46, 5.79, 12.44], [4.27, 9.1, 12.44], [1.46, 0.83, 12.44], [2.83, 2.55, 12.55], [0.01, 7.38, 12.55], [2.79, 9.93, 13.87], [5.61, 9.93, 13.87], [0.01, 5.1, 13.87], [2.83, 4.83, 13.87], [1.28, 3.31, 13.87], [4.1, 6.62, 13.87], [1.46, 8.28, 13.87], [4.27, 1.65, 13.87], [2.81, 2.57, 15.24], [0.0, 7.36, 15.2], [4.28, 9.1, 15.28], [1.44, 0.86, 15.28], [4.29, 4.12, 15.27], [1.46, 5.79, 15.27], [2.82, 7.51, 15.38], [5.63, 2.45, 15.45], [2.84, 4.93, 16.67], [0.02, 4.94, 16.67], [5.63, 0.15, 16.68], [2.81, 9.83, 16.66], [1.27, 8.29, 16.68], [4.1, 1.68, 16.82], [1.44, 3.27, 16.84], [4.28, 6.61, 16.69], [2.81, 7.5, 17.98], [5.62, 2.42, 18.19], [4.27, 4.09, 18.15], [1.48, 5.8, 18.11], [4.3, 9.1, 18.08], [1.48, 0.84, 18.13], [2.81, 2.51, 18.42], [5.64, 7.43, 18.27], [2.84, 9.83, 19.38], [0.03, 9.9, 19.43], [5.6, 5.15, 19.41], [2.79, 4.88, 19.48], [1.16, 3.4, 19.9], [4.07, 6.55, 19.4], [1.47, 8.35, 19.42], [4.09, 1.49, 20.0], [1.75, 1.68, 31.66], [2.67, 0.02, 29.25], [1.76, 1.68, 26.66], [2.49, 0.01, 24.12], [1.96, 1.86, 21.23], [1.75, 4.99, 31.66], [2.67, 3.33, 29.25], [1.76, 4.99, 26.66], [2.82, 3.16, 24.06], [1.62, 4.92, 21.92], [4.57, 3.33, 31.66], [5.49, 1.68, 29.25], [4.58, 3.33, 26.66], [0.01, 1.87, 24.04], [4.74, 3.16, 21.23], [1.75, 8.3, 31.66], [2.67, 6.64, 29.25], [1.76, 8.3, 26.66], [2.65, 6.74, 24.19], [1.46, 8.19, 21.5], [4.57, 6.64, 31.66], [5.49, 4.99, 29.25], [4.58, 6.64, 26.66], [5.3, 5.0, 24.12], [4.29, 6.76, 21.46], [4.57, 0.02, 31.66], [5.49, 8.3, 29.25], [4.58, 0.02, 26.66], [5.47, 8.19, 24.19], [4.5, 0.09, 21.91]], "relaxed_positions_A": [[2.85, 7.53, 6.94], [0.03, 2.39, 6.94], [4.27, 3.99, 6.75], [1.45, 5.94, 6.75], [4.27, 8.97, 6.75], [1.45, 0.96, 6.74], [2.85, 2.54, 6.97], [0.03, 7.38, 6.97], [2.81, 9.88, 8.04], [5.63, 0.04, 8.04], [0.01, 5.01, 8.06], [2.82, 4.91, 8.05], [1.34, 3.33, 8.16], [4.16, 6.59, 8.16], [1.37, 8.3, 8.18], [4.19, 1.62, 8.18], [2.81, 2.59, 9.58], [5.63, 7.34, 9.58], [4.3, 9.1, 9.56], [1.48, 0.82, 9.56], [4.28, 4.14, 9.54], [1.46, 5.78, 9.54], [2.81, 7.51, 9.66], [5.64, 2.42, 9.66], [2.83, 4.91, 10.95], [0.01, 5.02, 10.95], [0.01, 0.14, 10.99], [2.82, 9.79, 10.99], [1.28, 8.27, 11.01], [4.1, 1.66, 11.01], [1.42, 3.31, 11.02], [4.24, 6.62, 11.02], [2.83, 7.51, 12.32], [0.01, 2.42, 12.32], [4.27, 4.14, 12.44], [1.46, 5.79, 12.44], [4.27, 9.1, 12.44], [1.46, 0.83, 12.44], [2.83, 2.55, 12.55], [0.01, 7.38, 12.55], [2.79, 9.93, 13.87], [5.61, 9.93, 13.87], [0.01, 5.1, 13.87], [2.83, 4.83, 13.87], [1.28, 3.31, 13.87], [4.1, 6.62, 13.87], [1.46, 8.28, 13.87], [4.27, 1.65, 13.87], [2.82, 2.57, 15.23], [0.02, 7.37, 15.2], [4.28, 9.1, 15.28], [1.46, 0.85, 15.28], [4.3, 4.13, 15.27], [1.45, 5.8, 15.28], [2.83, 7.52, 15.41], [5.64, 2.43, 15.43], [2.82, 4.93, 16.63], [0.0, 4.96, 16.69], [5.63, 0.14, 16.69], [2.81, 9.84, 16.68], [1.28, 8.3, 16.7], [4.11, 1.68, 16.81], [1.47, 3.3, 16.81], [4.25, 6.61, 16.71], [2.8, 7.48, 18.02], [5.66, 2.45, 18.1], [4.25, 4.11, 18.13], [1.5, 5.79, 18.1], [4.31, 9.1, 18.1], [1.45, 0.86, 18.15], [2.86, 2.5, 18.46], [5.63, 7.39, 18.23], [2.76, 9.76, 19.41], [-0.05, 9.99, 19.49], [5.61, 5.17, 19.42], [2.8, 4.85, 19.51], [1.17, 3.4, 19.93], [4.08, 6.57, 19.44], [1.36, 8.34, 19.44], [3.93, 1.38, 20.15], [1.69, 1.62, 31.71], [2.61, -0.04, 29.3], [1.7, 1.62, 26.72], [2.41, -0.04, 24.18], [1.96, 1.81, 21.25], [1.69, 4.93, 31.71], [2.61, 3.27, 29.3], [1.7, 4.93, 26.72], [2.76, 3.1, 24.11], [1.61, 4.87, 21.95], [4.51, 3.28, 31.71], [5.43, 1.62, 29.3], [4.52, 3.27, 26.72], [-0.07, 1.82, 24.1], [4.78, 3.06, 21.18], [1.69, 8.24, 31.71], [2.61, 6.58, 29.3], [1.7, 8.24, 26.72], [2.64, 6.72, 24.26], [1.35, 8.1, 21.52], [4.51, 6.59, 31.71], [5.43, 4.93, 29.3], [4.52, 6.58, 26.72], [5.24, 4.95, 24.19], [4.2, 6.68, 21.52], [4.51, -0.03, 31.71], [5.43, 8.24, 29.3], [4.52, -0.04, 26.72], [5.46, 8.12, 24.27], [4.44, -0.01, 21.98]], "largest_force_eV_per_A": 0.062}, "run_times": ["structure search with the learned potential PET-MAD and D3 (110 atoms): 282 s on 16 vCPUs (AMD EPYC).", "r²SCAN+rVV10 relaxation of a slab in our DFT code, 6 runs (80 to 110 atoms): 205 to 503 s each on 16 vCPUs (AMD EPYC, Intel Xeon).", "r²SCAN+rVV10 single point of a slab in our DFT code, 6 runs (80 to 110 atoms): 58 to 300 s each on 16 vCPUs (AMD EPYC).", "r²SCAN+rVV10 relaxation of a slab in our DFT code (30 atoms): 269 s on 16 vCPUs (AMD EPYC).", "r²SCAN+rVV10 single point of a slab in our DFT code (30 atoms): 67 s on 16 vCPUs (AMD EPYC)."]}